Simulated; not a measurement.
{"property": "binding of a point defect to a dislocation", "host": "GaSb", "host_structure": "zinc-blende", "dislocation": "90° Shockley partial", "burgers_vector": "1/6⟨112⟩, 2.50 Å long", "line": "⟨110⟩", "glide_plane": "{111}", "core": "Sb core", "form": "glide set, with the double-period reconstruction", "defect": "Ga in place of Sb", "series": ["Substitutes for Sb, and its vacancy, at the 90° Shockley partial (Sb core; double period) in GaSb, by defect", "Ga in place of Sb at the dislocations of GaSb, by dislocation"], "definition": "The defect's energy in the perfect crystal less that at its best place found at the core, each over the same cell without it, so that a positive value means attraction. The defect is defined by the atoms added and removed, and may take any shape. The main value has the Fermi level at the middle of each method's own gap, and on each side the charge that HSE06 makes stable there, among those found. The cores' own bands keep their filling.", "cell": "A periodic cell of 576 atoms, 17.3 Å long along the line, has two straight dislocations of opposite sign, joined by a ribbon of intrinsic stacking fault. Each lies 21 Å from the nearest other, and the cell was strained to cancel its mean stress, except along the line. The two cores are chemically unlike, and can carry opposite charges, which shifts each one's electrostatic potential. One dislocation takes the defect.", "method": "Plane-wave PAW DFT in our DFT code, at 0 K, with no vibrations or spin–orbit coupling. Every run has a cutoff of 330 eV (the middle of its fade, and below the program's default for many elements), with our DFT code's larger frozen core for Sb, and Gaussian smearing of 0.01 eV. r²SCAN relaxed the structures, at its own lattice. The values in HSE06 and a dielectric-dependent r²SCAN hybrid (6.4% exact exchange, which is 1/ε∞ in r²SCAN) are single points on those. Each supercell's energy follows our DFT code's search for lower electronic states, magnetic ones included. The reference is a perfect supercell of 576 atoms with the same length along the line. Forces are under 0.02 eV/Å, at the k-point (¼, ¼, ¼). Charged cells have Kumagai and Oba's correction, with r²SCAN's static permittivity (a mean of 16.8), and the two cells are aligned by the potential at the atoms farthest from the cores. A charge counts only where our own test finds its carriers bound to the defect, and not spread through the cell or along a core. A carrier that only a hybrid's own relaxation would trap is missed.", "search": "At the core the learned potential PET-MAD made 64 relaxations, from unlike sites and from random leaps. At each charge of the main search another learned potential relaxed 43 starts. DFT relaxed 17 structures: the lowest of those and some sites picked for their strain or bonding, and at other charges its own lowest and some with a bond opened. The perfect crystal was searched likewise, with 5 in DFT.", "known_errors": "This kind of calculation missed its small check against measurements. In Si, r²SCAN binds neutral O 44% and neutral B 90% more strongly than measured, and neutral Au 53% more weakly, though measurements average over sites. A weaker check of sites, mostly against images of nitride alloys, passed with 9 of 10: in eight cases in GaN, AlN and diamond (four from one experiment) r²SCAN puts the solute on the observed side of the core, as its size alone would, and in GaN it picks the dislocation that gathers more Al, but not the one that gathers more Mg. Binding energies in other hosts, and the charge levels, are unchecked. In 15 repeats, a cell with 1.8 times the atoms changed r²SCAN's binding by 0.025 eV (3%) on average, and by up to 0.08 eV (20%) for a charged dopant in GaAs. In 5, a longer line changed it by 0.016 eV (1%) on average. In 29 random cases, two searches from different seeds, one twice as wide and neither with exchanges of atoms, gave main values within 0.05 eV in 25. For a vacancy and an interstitial in SiC they differed by 0.6 and 0.7 eV (19 and 66%). In 6 cases the energy at some charge differed by over 0.1 eV, so the other charges and the levels are less sure. On 67 bindings in 14 semiconductors, r²SCAN in VASP differed by 0.024 eV (2%) on average, and at most by 0.18 eV (43%), for Cu in InP. That leaves out five in which VASP ended in another spin state, and those in which it gave no value. In 58 tests of r²SCAN, PBEsol and RPBE on small cells, these settings gave forces within 0.5% of those at 600 eV with the default cores.", "doubts": ["A charged defect's binding here includes the electrostatic potential of a charged line, which depends on the distance to the other core, and in a real crystal on its screening.", "Some of these results are doubtful; see the notes after them."], "charge": {"at_the_core": -2, "in_the_perfect_crystal": -2}, "binding_energy_eV": {"r²SCAN": 1.1, "HSE06": 1.22, "dielectric-dependent r²SCAN hybrid": 1.17}, "agreement": "All find attraction. They span 0.12 eV, or 10% of their mean size.", "by_charge": {"0": {"r²SCAN at the core": "leaves holes in a band", "r²SCAN in the perfect crystal": "leaves holes in a band"}, "−1": {"r²SCAN at the core": "leaves holes in a band", "r²SCAN in the perfect crystal": "4 Ga at 2.43–2.45 Å, 0.9 μB"}, "−2": {"r²SCAN at the core": "3 Ga + 1 Sb at 2.41–2.81 Å, 0.0 μB", "r²SCAN in the perfect crystal": "4 Ga at 2.43 Å, 0.0 μB", "binding_eV": {"r²SCAN": 1.1, "HSE06": 1.22}}, "−3": {"r²SCAN at the core": "3 Ga + 1 Sb at 2.40–2.85 Å, 1.0 μB, but not stable while the clean core is neutral, so the core itself may hold these carriers", "r²SCAN in the perfect crystal": "not calculated"}}, "charge_levels": {"about": "Transitions between the charges that count, in eV above the perfect crystal's valence edge, so with no shallow, hydrogen-like ones. HSE06 has only the charges that r²SCAN makes stable, or nearly so, in or near its gap, at the core or in the crystal. The core's are given only within the window in which the clean core stays neutral, as judged by the clean array's bands and by opening a bond to trap two carriers. Here it's narrowed by a deeper trap, which separate runs found by relaxing a guest's charged form without the guest.", "r²SCAN": {"crystal's_gap": 0.42, "in_the_perfect_crystal": {"−1/−2": 0.11}, "window": [0.07, 0.2], "at_the_core": "none found", "binding_eV_with_the_Fermi_level_at_the_window's_ends": [1.06, 1.1]}, "HSE06": {"crystal's_gap": 0.78, "in_the_perfect_crystal": {"−1/−2": 0.17}, "window": [0.1, 0.42], "at_the_core": "none found", "binding_eV_with_the_Fermi_level_at_the_window's_ends": [1.15, 1.22]}}, "structures_in_r²SCAN": {"about": "Of the main states. Atoms are given in Å from the guest, with z along the line, and at the core y normal to {111}. The crystal's nearest neighbours are 2.66 Å apart. A Löwdin charge depends on its basis, and suits only a comparison of the two places.", "clean_core": {"period_ang": 8.67, "in_8.67_ang_of_line": {"rings_of_3_4_5_or_7_atoms": {"5": 4, "7": 8}, "atoms_without_their_four_usual_neighbours": {"Sb bonded to 3 Ga and 1 Sb": 4}}, "shortest_and_longest_bonds_ang": {"Ga–Sb": [2.6, 2.78], "Sb–Sb": [2.91, 2.91]}, "least_and_greatest_bond_angle_deg": [95, 134]}, "at_the_core": {"ang_from_the_core's_middle": 1.0, "side": "the extra half-plane's (compressed)", "clean_site's_Voronoi_volume_percent_over_the_crystal's": 6.0, "clean_site's_neighbours": {"Ga": 3, "Sb": 1}, "electron's_potential_energy_at_the_clean_site_over_the_far_atoms'_eV": -0.55, "nearest_atoms": "3 Ga + 1 Sb at 2.41–2.81 Å", "ang_off_its_site": 0.06, "host_atoms_that_moved_over_0.3_bonds": 0, "Lowdin_charge_e": -0.17, "moment_added_to_the_cell_muB": 0.0, "charge_correction_eV": 0.15, "atoms": ["Ga 0.00 0.00 0.00", "Ga 1.25 1.08 1.75", "Ga 0.43 -2.36 -0.53", "Ga -0.20 1.12 -2.21", "Sb -2.53 0.08 1.22", "Sb -2.67 0.22 -2.91", "Sb 3.78 0.21 1.40", "Sb -1.93 -3.49 -0.71", "Sb 0.66 3.73 1.57", "Sb 1.68 -3.43 1.54", "Ga -3.91 1.11 -0.76", "Ga -3.09 -2.47 1.40", "Sb 1.15 0.06 4.26", "Sb 1.08 0.07 -4.32", "Ga 0.63 -2.53 3.79", "Sb 0.44 3.71 -2.78", "Sb 1.67 -3.46 -2.65", "Ga -0.76 4.61 -0.60"]}, "in_the_perfect_crystal": {"nearest_atoms": "4 Ga at 2.43 Å", "ang_off_its_site": 0.0, "host_atoms_that_moved_over_0.3_bonds": 0, "Lowdin_charge_e": -0.26, "moment_added_to_the_cell_muB": 0.0, "charge_correction_eV": 0.15, "atoms": ["Ga 0.00 0.00 0.00", "Ga -1.14 0.81 1.98", "Ga -1.14 0.81 -1.98", "Ga 2.29 0.81 0.00", "Ga 0.00 -2.43 0.00", "Sb 2.50 3.49 0.00", "Sb -0.02 0.02 4.30", "Sb -0.02 0.02 -4.30", "Sb -2.46 -3.53 0.00", "Sb -3.71 0.02 -2.17", "Sb 1.23 -3.53 -2.13", "Sb 3.73 0.02 2.13", "Sb 3.73 0.02 -2.13", "Sb -1.25 3.49 2.17", "Sb -3.71 0.02 2.17", "Sb -1.25 3.49 -2.17", "Sb 1.23 -3.53 2.13"]}}, "notes_on_the_results": {"doubts": ["In r²SCAN the clean cell would itself take up charge at that Fermi level, so the neutral line isn't the true reference there.", "Our DFT code warned of gap_may_close in HSE06 and the dielectric-dependent r²SCAN hybrid."]}, "run_times": ["r²SCAN relaxation of the host alone in the dipole's cell, with a search for lower electronic states, in our DFT code (576 atoms): 64 s on one H100.", "a search of a defect's sites and shapes, with the learned potential PET-MAD, 2 runs (576 atoms): 192 to 220 s each on 16 vCPUs (AMD EPYC, Intel Xeon).", "r²SCAN relaxation of the defect in the dipole's cell, with a search for lower electronic states, in our DFT code, 17 runs (576 atoms): 58 to 165 s each on one H100.", "relaxations with a learned potential, and not DFT, 9 runs (576 atoms): 2 to 5 s each on one shared H100.", "HSE06 single point of the defect in the dipole's cell, with a search for lower electronic states, in our DFT code, 2 runs (576 atoms): 141 to 159 s each on one H100.", "HSE06 single point of the host alone in the dipole's cell, with a search for lower electronic states, in our DFT code (576 atoms): 132 s on one H100.", "r²SCAN relaxation of carriers that the clean core traps, in the dipole's cell, with a search for lower electronic states, in our DFT code, 2 runs (576 atoms): 67 to 74 s each on one H100.", "HSE06 single point of carriers that the clean core traps, in the dipole's cell, with a search for lower electronic states, in our DFT code (576 atoms): 142 s on one H100.", "dielectric-dependent r²SCAN hybrid single point of the defect in the dipole's cell, with a search for lower electronic states, in our DFT code (576 atoms): 167 s on one H100.", "dielectric-dependent r²SCAN hybrid single point of the host alone in the dipole's cell, with a search for lower electronic states, in our DFT code (576 atoms): 180 s on one H100.", "r²SCAN relaxation of the host alone in the perfect supercell, with a search for lower electronic states, in our DFT code (576 atoms): 57 s on one H100.", "r²SCAN relaxation of the defect in the perfect supercell, with a search for lower electronic states, in our DFT code, 5 runs (576 atoms): 62 to 100 s each on one H100.", "HSE06 single point of the defect in the perfect supercell, with a search for lower electronic states, in our DFT code, 2 runs (576 atoms): 131 to 175 s each on one H100.", "HSE06 single point of the host alone in the perfect supercell, with a search for lower electronic states, in our DFT code (576 atoms): 136 s on one H100.", "dielectric-dependent r²SCAN hybrid single point of the defect in the perfect supercell, with a search for lower electronic states, in our DFT code (576 atoms): 174 s on one H100.", "dielectric-dependent r²SCAN hybrid single point of the host alone in the perfect supercell, with a search for lower electronic states, in our DFT code (576 atoms): 161 s on one H100."]}